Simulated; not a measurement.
{"formula": "In5As3Se3", "space_group": "Pmm2", "property": "electronic permittivity and Born charges", "method": {"name": "HSE06 perturbation theory, with the ions held, on the structure from r²SCAN+rVV10", "program": "dft", "known_error": "In our tests of HSE06 on 19 crystals without moments, the electronic permittivity was typically 2% from the measured one, and at worst 35% too low."}, "notes": ["The structure's stability wasn't tested in HSE06."], "caution": "Some of these results are doubtful; see the notes after them.", "values": {"electronic_permittivity": null, "refractive_index": null, "principal_refractive_indices": null, "birefringence": null, "reflectance_below_the_gap": null, "electronic_polarisability_Å3_per_formula_unit": null, "electronic_permittivity_tensor": null, "born_charges_e": null}, "structure": {"cell": {"a": 4.221, "b": 12.622, "c": 5.993}, "sites": [["In", "1a", 0, 0, 0], ["In", "2g", 0, 0.3454, 0.0093], ["In", "2h", 0.5, 0.1721, 0.5038], ["As", "1c", 0.5, 0, 0.2573], ["As", "2g", 0, 0.1735, 0.7608], ["Se", "1b", 0, 0.5, 0.7416], ["Se", "2h", 0.5, 0.351, 0.2812]], "relaxed_in": "r²SCAN+rVV10", "starting_structure": "a calculated one, made by putting other elements into a structure from the Materials Project or the Crystallography Open Database and relaxing it with the learned potential PET-OMat"}, "ground_state": {"method": "r²SCAN+rVV10", "program": "dft", "energy_above_hull_meV_per_atom": 15, "magnetic_order": "none"}, "notes_on_the_results": {"notes": ["The numbers that follow are only as calculated, and are too unsure to count as results. The response to a field didn't converge with the k-points of our usual mesh, and no finer one was run.", "Electronic permittivity ε∞, with the ions held: 8.17 along a, 7.95 along b and 7.92 along c, with a mean of 8.02. Well below the gap and above the vibrations, the mean gives a refractive index of 2.831, and the birefringence is 0.044.", "Born charges in e, as means over directions, with their range over an element's sites: In +2.32 to +2.93, As −2.24 to −2.23, Se −2.27 to −1.96.", "Where the gap without exact exchange is narrow or closed, as it is here, HSE06's electronic permittivity can be far off.", "The remaining notes are on the crystal's structure and ground state.", "In r²SCAN+rVV10, a gap as narrow as this crystal's is often half the real one, or less."]}, "run_times": {"this_property": ["HSE06 single point (11 atoms, 24 k-points): 23 s on 16 vCPUs (AMD EPYC).", "HSE06 DFPT permittivity and Born charges with their ground state (11 atoms, 24 k-points): 19 min on 32 vCPUs (AMD EPYC).", "Together these used 10 vCPU-hours."]}}